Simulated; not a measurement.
{"formula": "Ag3Sn2Ge3P6", "space_group": "I-43m", "property": "point defect", "of": {"defect": "Se on P's site"}, "method": {"name": "r²SCAN supercell at one k-point, searched from several starting structures in PBEsol, corrected for its size, and set against HSE06's band edges", "program": "VASP 6.6.1, with our DFT code for the band edges and the permittivity, and pydefect 0.10.1 for the correction", "known_error": "Twenty donors' levels were 0.15 eV from measured ones on average, but the seven deeper than 0.1 eV were 0.4 off and the worst 1.4; formation energies were 0.5 eV off for Schottky and Frenkel pairs, nearly all in halides, and a like calculation of neutral oxygen vacancies was 0.8 eV off."}, "notes": ["Charges from +1 to −1 were calculated, in a supercell of 56 atoms whose images lie 10.5 Å apart. There, at one mean-value k-point, away from Γ, VASP relaxed twelve defect structures with PBEsol, and then, with r²SCAN, the best at each charge that the defect held. A relaxation stops, often at its first step in the second functional, once it is predicted to gain under 4 meV more in the first or 8 meV in the second, and that gain is counted. One that runs out of steps may have up to 50 meV left. The size correction (after Kumagai and Oba) uses a static permittivity of 19.5, from our DFT code's perturbation theory with r²SCAN. That functional gives this crystal a direct gap of only 0.35 eV, so the permittivity is a rough one, from a coarse k-mesh that avoids the points of high symmetry."], "caution": "Some of these results are doubtful; see the notes after them.", "structure": {"cell": {"a": 10.541}, "sites": [["Ag", "12e", 0.1941, 0, 0], ["Sn", "8c", 0.2064, 0.2064, 0.2064], ["Ge", "12d", 0.25, 0.5, 0], ["P", "24g", 0.1253, 0.1253, 0.6341]], "relaxed_in": "r²SCAN", "starting_structure": "a measured one from the Crystallography Open Database"}, "values": {"host_band_gap_eV": 0.5, "stable_charges": [1, -1], "further_charges_may_be_stable": true, "transition_levels": [{"charges": "+1/-1", "above_valence_band_eV": 0.44, "below_conduction_band_eV": 0.06}], "formation_energy_with_fermi_level_at_valence_band_top_eV": {"+1": 0.99, "-1": 1.87}, "formation_energy_with_fermi_level_in_mid_gap_eV": 1.24, "growth_for_these_energies": {"favours_the_defect": "most", "chemical_potentials_from_elements_at_0_K_eV": {"Se": -0.78, "P": -0.12}, "in_equilibrium_with": ["elemental Ag", "solid Ag₃SnP₇ from the Materials Project", "solid SnSe from the Materials Project", "solid Ag₃Ge₅P₆ from the Materials Project"]}}, "ground_state": {"method": "r²SCAN", "program": "our DFT code", "energy_above_hull_meV_per_atom": 0, "magnetic_order": "none"}, "notes_on_the_results": {"notes": ["Aligned by the mean electrostatic potential, HSE06's valence-band top lies 0.08 eV below r²SCAN's, and its conduction-band bottom 0.09 eV above r²SCAN's, whose gap is 0.33 eV with the supercell's settings. These values leave out spin–orbit coupling, which hardly changes the ground state's gap. Unless it is said below, a deep level stays put while those edges move, so its depth changes by that edge's shift.", "The level (+1/−1) takes more than one electron at once, but there the charge 0 lies 0.05 eV higher by a hydrogen-like estimate, so near that a negative U isn't shown.", "At a charge of +1, it has 2 Ge at 2.47 Å, 1 Sn at 2.77 Å and 1 Ag at 2.84 Å, where P had 2 Ge at 2.34 Å, 1 Ag at 2.60 Å and 1 Sn at 2.62 Å. At a charge of −1, it has 1 Ge at 2.40 Å, 1 Sn at 2.69 Å and 1 Ag at 2.81 Å, where P had 2 Ge at 2.34 Å, 1 Ag at 2.60 Å and 1 Sn at 2.62 Å (of which 1 Ge is now 3.25 Å away), and one Ge atom has moved 1.1 Å away from the defect's site.", "The level (+1/−1) lies so near the conduction-band bottom that the charge −1 may not be stable. Only the nearest neighbours are listed, so longer bonds may be left out.", "The remaining notes are on the crystal's structure and ground state.", "The ground state's band edges weren't searched for again with spin–orbit coupling, so its gap with that may be too wide.", "In r²SCAN, a gap as narrow as this crystal's is often half the real one, or less."]}, "run_times": {"this_property": ["Our DFT code, r²SCAN single point (28 atoms, 3×3×3 k-mesh): 25 s on 4 vCPUs (AMD EPYC).", "Our DFT code, HSE06 single point with band energies (28 atoms, 3×3×3 k-mesh, bands at 4 k-points): 2.5 min on 32 vCPUs (AMD EPYC).", "Our DFT code, r²SCAN single point with band energies (28 atoms, 32 k-points, bands at 4 k-points): 43 s on 4 vCPUs (AMD EPYC).", "Our DFT code, r²SCAN DFPT permittivity and Born charges with their ground state (28 atoms, 3×3×3 k-mesh): 13 min on 16 vCPUs (AMD EPYC).", "Our DFT code, r²SCAN DFPT Γ-point phonons with their ground state (28 atoms, 3×3×3 k-mesh): 43 min on 16 vCPUs (AMD EPYC).", "pydefect, finite-size charge corrections, 11 runs: 2 to 4 s each on 4 vCPUs, summing to 24 s.", "Its runs, timed or not, include those on the perfect crystal, and any on an element, but not those behind its hull of competing phases."]}}